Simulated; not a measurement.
{"formula": "Y6RuIn2", "space_group": "Pmm2", "property": "orbital make-up of the electronic states", "method": {"name": "r²SCAN, with Löwdin's projections of the states", "program": "our DFT code", "known_error": "In our tests on 61 crystals, our DFT code and VASP agreed within 0.05 eV on a centre and 1 point on a share nine times in ten, but another choice of orbitals often changes a share by 10 to 60% of itself, and typically moves a centre by 0.1 eV, or by 0.3 for an early metal's d and 0.7 for a metal's p."}, "notes": ["Our DFT code projects the states on free atoms' orbitals, made orthogonal by Löwdin's method, and our own script averages over energy, so counts and shares are approximate.", "A shell's centre is the mean energy of the middle 80% of its filled states, over all its element's atoms, and its marks are the means around their 10% and 90% points. Its count includes its share of the bonds, so a formally empty shell has one too.", "Energies are from the Fermi level, and states are counted down to −12 eV, or −17 for Y 4d, In 5s and In 5p. A shell may have gaps between its marks, so its centre is a mean and needn't be a level. Weight in a distant band can pull a mark far out, and the centre too.", "Densities of states are of both spins, and are converged to about 5%, except beside narrow peaks and in dips. Those at the Fermi level are averaged over about 0.1 eV, so beside a steep edge they take in its tail.", "The rest of the states lies in shells that aren't named, such as most elements' outer s, or in no orbital, as between the atoms. Most metals' empty p shells aren't projected on, so their neighbours' counts and shares take in part of that weight.", "The d shell of Y is wide enough to take in part of the neighbours' states, so its weight in the filled states and at the Fermi level can be too high.", "These states are calculated without spin–orbit coupling, which would split In 5p.", "The remaining notes are on the crystal's structure and ground state.", "r²SCAN can give a metal moments that are too large, or that the real one lacks, and can choose the wrong order."], "caution": "The crystal's structure or ground state is in some doubt; see the notes after the results.", "structure": {"cell": {"a": 3.926, "b": 14.882, "c": 8.582}, "sites": [["Y", "1a", 0, 0, 0], ["Y", "1b", 0, 0.5, 0.4981], ["Y", "1c", 0.5, 0, 0.3584], ["Y", "1d", 0.5, 0.5, 0.8649], ["Y", "2g", 0, 0.1983, 0.4008], ["Y", "2g", 0, 0.2987, 0.899], ["Y", "2h", 0.5, 0.1178, 0.7193], ["Y", "2h", 0.5, 0.379, 0.2176], ["Ru", "1a", 0, 0, 0.5854], ["Ru", "1b", 0, 0.5, 0.1181], ["In", "2h", 0.5, 0.1661, 0.0992], ["In", "2h", 0.5, 0.333, 0.6003]], "relaxed_in": "r²SCAN", "starting_structure": "a calculated one from the Alexandria database"}, "values": {"filled_shells": {"Y 4d": {"electrons_per_atom": 1.9, "centre_eV": -1.44, "lower_mark_eV": -3.6, "upper_mark_eV": -0.2}, "Ru 4d": {"electrons_per_atom": 7.5, "centre_eV": -2.01, "lower_mark_eV": -2.6, "upper_mark_eV": -1.2}, "In 5s": {"electrons_per_atom": 1.2, "centre_eV": -5.57, "lower_mark_eV": -6.5, "upper_mark_eV": -3.4}, "In 5p": {"electrons_per_atom": 2.6, "centre_eV": -1.55, "lower_mark_eV": -3.3, "upper_mark_eV": -0.5}}, "states_at_the_fermi_level_per_eV_per_atom": 1.02, "mean_states_per_eV_per_atom_in_ranges_from_the_fermi_level": {"−1.5 to 0 eV": 0.83, "−0.3 to 0 eV": 0.85, "0 to 0.3 eV": 0.94, "0 to 1.5 eV": 0.95}, "shares_at_the_fermi_level_percent": {"Y 4d": 66, "In 5p": 13, "Ru 4d": 6, "In 5s": 1, "the rest": 14}, "states_at_the_fermi_level_per_eV_per_atom_of_its_element": {"Y 4d": 1.01, "Ru 4d": 0.53, "In 5s": 0.032, "In 5p": 0.6}}, "ground_state": {"method": "r²SCAN", "program": "our DFT code", "energy_above_hull_meV_per_atom": 34, "magnetic_order": "ferromagnetic", "kind_of_order_is_decided_in_this_method": false}, "notes_on_the_results": {"notes": ["Within 1.5 eV of the Fermi level the density of states, per eV and atom and averaged over about 0.1 eV, is highest (1.20) at +0.80 eV. Within 1.5 eV of the Fermi level it is lowest (0.62) at −1.35 eV.", "The remaining notes are on the crystal's structure and ground state.", "The crystal's relaxation began in space group P-62m with 9 atoms in the primitive cell, and didn't keep that symmetry.", "The magnetic order is undecided, since the lowest states are too close to rank with confidence."]}, "run_times": {"this_property": ["Our DFT code, r²SCAN single point with density of states (18 atoms, 108 k-points, 680-point k-mesh for the density of states, spin-polarised): 6.6 min on 16 vCPUs (AMD EPYC)."]}}